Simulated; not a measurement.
{"formula": "DyBi2O4I", "space_group": "P4/mmm", "property": "point defect", "of": {"defect": "Te on I's site"}, "method": {"name": "HSE06 supercell at one k-point, with the atoms held where r²SCAN left them after a search in PBEsol, and corrected for its size", "program": "VASP 6.6.1, with our DFT code for the band gap and the permittivities, and pydefect 0.10.1 for the correction", "known_error": "Only two deep acceptors' levels were checked, which were 0.06 and 0.13 eV deeper than measured; it binds localised holes less deeply than our study in r²SCAN, by up to 2 eV in the widest gaps."}, "notes": ["Charges from +3 to −1 were calculated, in a supercell of 64 atoms whose images lie 11.1 Å apart. There, at one mean-value k-point, away from Γ, VASP relaxed 14 defect structures with PBEsol, and then, with r²SCAN, the best at each charge that the defect held. A relaxation stops, often at its first step in the second functional, once it is predicted to gain under 4 meV more in the first or 8 meV in the second, and that gain is counted. One that runs out of steps may have up to 50 meV left. The size correction (after Kumagai and Oba) uses a static permittivity of 18 to 29 by axis.", "Only the nearest neighbours are listed, so longer bonds may be left out.", "The remaining notes are on the crystal's structure and ground state.", "Dy is calculated as trivalent, with its 4f electrons held in the core, so their moment and levels are left out. Its PAW file is pslibrary's, regenerated with an added f projector that was set by agreement with VASP.", "The gap in r²SCAN is typically 20 to 30% too narrow, by our tests.", "With spin–orbit coupling a gap in r²SCAN is usually too narrow, so it needn't be nearer the real one than the gap without.", "The ground state's values with spin–orbit coupling are our DFT code's without it, plus the changes that VASP finds in r²SCAN, since our DFT code can't add it with our PAW files that hold 4f electrons in the core."], "caution": "Some of these results are doubtful; see the notes after them.", "structure": {"cell": {"a": 3.907, "c": 9.677}, "sites": [["Dy", "1a", 0, 0, 0], ["Bi", "2h", 0.5, 0.5, 0.2543], ["O", "4i", 0, 0.5, 0.1414], ["I", "1b", 0, 0, 0.5]], "relaxed_in": "r²SCAN", "starting_structure": "a measured one from the Crystallography Open Database"}, "values": {"host_band_gap_eV": 2.17, "stable_charges": null, "transition_levels": [{"charges": "+2/+1", "above_valence_band_eV": null, "below_conduction_band_eV": null}, {"charges": "+1/0", "above_valence_band_eV": 0.51, "below_conduction_band_eV": 1.66}, {"charges": "0/-1", "above_valence_band_eV": 1.13, "below_conduction_band_eV": 1.04}]}, "ground_state": {"method": "r²SCAN", "program": "our DFT code", "energy_above_hull_meV_per_atom": 0, "magnetic_order_without_4f_moments": "none"}, "notes_on_the_results": {"notes": ["VASP then ran HSE06 on six of the defect's structures and on the perfect cell, with the atoms held. Those are the states that were stable in r²SCAN or might become so, and the hybrid hasn't tested any other charge. The valence-band top is the perfect cell's highest level, moved by r²SCAN's step from its k-point to the true top, and the gap of 2.2 eV is HSE06's by our DFT code. These values leave out spin–orbit coupling, which narrows the ground state's gap by 0.36 eV. The 4f electrons of Dy are held in the core, so any band edge, level or trapping that they would bring is left out.", "A carrier is widely spread in the hybrid. In so small a cell its exchange with itself and the size correction then make its level too deep, so that isn't settled.", "As the Fermi level rises through the gap, the defect's charge seems to go from +2 to +1, then 0, then −1. (+2/+1) isn't settled, and came out 0.03 eV above the valence-band top and 2.14 eV below the conduction-band bottom. (+1/0) lies 0.51 eV above the valence-band top and 1.66 eV below the conduction-band bottom. (0/−1) lies 1.13 eV above the valence-band top and 1.04 eV below the conduction-band bottom.", "Counting from the valence-band top, the study from r²SCAN's energies, in the same gap, has (+1/0) unsettled at 0.32 eV; (0/−1) at 1.18 eV. That study's energy at a charge of 0 isn't plain r²SCAN's, whose self-interaction tends to spread a carrier. The trapped hole's energy is taken from its orbital, as calculated in the same structure without that carrier.", "At a charge of −1, it has 8 Bi at 3.57 to 3.61 Å, 4 I at 3.91 to 3.95 Å, 8 O at 3.97 to 4.00 Å and 2 Dy at 4.85 Å, where I had 8 Bi at 3.65 Å, 4 I at 3.91 Å, 8 O at 3.98 Å and 2 Dy at 4.84 Å. At a charge of 0, with one unpaired electron and 64% of the atoms' spin on one Te, it has 8 Bi at 3.63 Å, 4 I at 3.78 to 3.93 Å, 8 O at 3.98 to 4.01 Å and 2 Dy at 4.86 Å, where I had 8 Bi at 3.65 Å, 4 I at 3.91 Å, 8 O at 3.98 Å and 2 Dy at 4.84 Å. At a charge of +1, it has 4 I at 3.18 to 3.93 Å, 8 Bi at 3.64 to 3.70 Å, 8 O at 3.96 to 4.07 Å and 2 Dy at 4.88 Å, where I had 8 Bi at 3.65 Å, 4 I at 3.91 Å, 8 O at 3.98 Å and 2 Dy at 4.84 Å. At a charge of +2, with one unpaired electron and 58% of the atoms' spin on one Te, it has 4 I at 3.20 to 3.72 Å, 8 Bi at 3.71 Å, 8 O at 4.00 to 4.07 Å and 2 Dy at 4.89 Å, where I had 8 Bi at 3.65 Å, 4 I at 3.91 Å, 8 O at 3.98 Å and 2 Dy at 4.84 Å.", "At a charge of +2 a carrier has a wide orbital, which in so small a cell gains up to 0.11 eV too much by exchange with itself, so it may be bound that much less. With self-interaction taken out, the study in r²SCAN traps a hole 1.18 eV from the valence-band top, at a charge of 0. Methods can differ by half an eV or more on such a carrier, even on one structure.", "That near the valence-band top, and at so high a charge, (+2/+1) may not lie in the gap at all, given the error of the correction for the cell's size.", "The remaining notes are on the crystal's structure and ground state.", "The ground state's band edges weren't searched for again with spin–orbit coupling, so its gap with that may be too wide."]}, "run_times": {"this_property": ["Our DFT code, r²SCAN single point, 2 runs (8 atoms): 6 s (64 k-points) and 8 s (256 k-points) on 4 vCPUs (AMD EPYC).", "Our DFT code, HSE06 single point with band energies (8 atoms, 64 k-points, bands at 1 k-point): 21 s on 16 vCPUs (AMD EPYC).", "Our DFT code, r²SCAN single point with band energies (8 atoms, 128 k-points, bands at 4 k-points): 7 s on 4 vCPUs (AMD EPYC).", "Our DFT code, r²SCAN DFPT Γ-point phonons, permittivity and Born charges with their ground state (8 atoms, 100 k-points, 400-point k-mesh for the field's response in a reduced basis, 864-point k-mesh for the sum of the electric susceptibility): 1.9 min on 16 vCPUs (AMD EPYC).", "pydefect, finite-size charge corrections, 25 runs: 2 to 4 s each on 4 vCPUs, summing to 66 s.", "Its runs, timed or not, include those on the perfect crystal, and the semilocal search for the defect's structures."]}}